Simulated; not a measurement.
{"series": "Reductive elimination of H–CF3 from MH3(CF3), in the gas", "what_changes": "the central atom, M", "about": "These values are gathered from the members' own records, and the series may have further members that aren't given here. A pair of members is compared in the methods that have both. The methods disagree on it if two put it in opposite orders, each by more than any stated margin, and it's otherwise too close to tell if one is within that margin. Signs are counted likewise. A percentage is null where the mean size is within the margin. Agreement between methods doesn't show that they're right.", "quantities": [{"quantity": "the reaction's enthalpy at 298 K, in kJ/mol", "methods_and_checks": ["Single points, in Gaussian bases, on PBE0-D3(BJ) structures, with shared vibrational and spin–orbit terms. CCSD(T) is in a triple-zeta basis, with MP2's correction to quadruple zeta. A member may never have been made. The check that follows covers only the members that are marked as within it. On 16 measured enthalpies of reductive elimination (of H2, CH4, SiH4 or a halogen, mostly from groups 13 and 14), ωB97M-V is off by a mean of 11 kJ/mol (3.7%), and passes the marks that were set beforehand."], "members": [{"member": "SiH3(CF3)", "note": "It's within the check.", "ωB97M-V": 199.0, "PBE0-D3(BJ)": 209.3, "r²SCAN-D4": 221.2, "ωB97M(2)": 201.4, "CCSD(T)": 195.6}, {"member": "GeH3(CF3)", "ωB97M-V": 113.2, "PBE0-D3(BJ)": 122.9, "r²SCAN-D4": 135.2, "ωB97M(2)": 121.4, "CCSD(T)": 113.8}, {"member": "SnH3(CF3)", "ωB97M-V": 40.9, "PBE0-D3(BJ)": 41.0, "r²SCAN-D4": 49.0, "ωB97M(2)": 40.3, "CCSD(T)": 30.4}], "agreement": {"margin": 4.0, "all methods": {"on_each_member's_sign": {"agree": 3, "disagree": 0}, "on_each_pair's_order": {"agree": 3, "disagree": 0}}, "PBE0-D3(BJ) against ωB97M-V": {"on_each_member's_sign": {"agree": 3, "disagree": 0}, "on_each_pair's_order": {"agree": 3, "disagree": 0}, "mean_difference": 6.7, "mean_absolute_difference_as_percent_of_the_mean_size": 5.7, "mean_absolute_difference_in_changes_between_members_as_percent_of_their_mean_size": 6.5}, "r²SCAN-D4 against ωB97M-V": {"on_each_member's_sign": {"agree": 3, "disagree": 0}, "on_each_pair's_order": {"agree": 3, "disagree": 0}, "mean_difference": 17.4, "mean_absolute_difference_as_percent_of_the_mean_size": 14.8, "mean_absolute_difference_in_changes_between_members_as_percent_of_their_mean_size": 8.9}, "ωB97M(2) against ωB97M-V": {"on_each_member's_sign": {"agree": 3, "disagree": 0}, "on_each_pair's_order": {"agree": 3, "disagree": 0}, "mean_difference": 3.33, "mean_absolute_difference_as_percent_of_the_mean_size": 3.2, "mean_absolute_difference_in_changes_between_members_as_percent_of_their_mean_size": 5.6}, "CCSD(T) against ωB97M-V": {"on_each_member's_sign": {"agree": 3, "disagree": 0}, "on_each_pair's_order": {"agree": 3, "disagree": 0}, "mean_difference": -4.43, "mean_absolute_difference_as_percent_of_the_mean_size": 4.1, "mean_absolute_difference_in_changes_between_members_as_percent_of_their_mean_size": 7.0}}}, {"quantity": "the saddle point's enthalpy over the separate reactants at 298 K, in kJ/mol", "methods_and_checks": ["Single points, in Gaussian bases, on PBE0-D3(BJ) structures, with shared vibrational and spin–orbit terms. CCSD(T) is in a triple-zeta basis, with MP2's correction to quadruple zeta. A member may never have been made. The check that follows covers only the members that are marked as within it. A check on 9 measured activation energies (of β-hydride elimination from alkyls of B, Al and Ga, and of the decay of SiH4, Si2H6 and GeH4) missed its marks, as only 5 gave a saddle in PBE0. With ωB97M-V added for such saddles, 9 of the same cases give one, and ωB97M-V is off by a mean of 10 kJ/mol (6.3%), and most on Si2H6, whose saddle lies under its products. Its changes between like molecules are 83% off, and too few are clear for a verdict."], "members": [{"member": "SiH3(CF3)", "note": "It's within the check.", "ωB97M-V": 304.0, "PBE0-D3(BJ)": 289.0, "r²SCAN-D4": 279.9, "ωB97M(2)": 310.9, "CCSD(T)": 302.5}, {"member": "GeH3(CF3)", "note": "It's within the check.", "ωB97M-V": 259.0, "PBE0-D3(BJ)": 244.4, "r²SCAN-D4": 231.2, "ωB97M(2)": 265.5, "CCSD(T)": 250.4}, {"member": "SnH3(CF3)", "ωB97M-V": 240.3, "PBE0-D3(BJ)": 218.8, "r²SCAN-D4": 202.3, "ωB97M(2)": 240.2, "CCSD(T)": 220.3}], "agreement": {"margin": 4.0, "all methods": {"on_each_member's_sign": {"agree": 3, "disagree": 0}, "on_each_pair's_order": {"agree": 3, "disagree": 0}}, "PBE0-D3(BJ) against ωB97M-V": {"on_each_member's_sign": {"agree": 3, "disagree": 0}, "on_each_pair's_order": {"agree": 3, "disagree": 0}, "mean_difference": -17.0, "mean_absolute_difference_as_percent_of_the_mean_size": 6.4, "mean_absolute_difference_in_changes_between_members_as_percent_of_their_mean_size": 10.8}, "r²SCAN-D4 against ωB97M-V": {"on_each_member's_sign": {"agree": 3, "disagree": 0}, "on_each_pair's_order": {"agree": 3, "disagree": 0}, "mean_difference": -30.0, "mean_absolute_difference_as_percent_of_the_mean_size": 11.2, "mean_absolute_difference_in_changes_between_members_as_percent_of_their_mean_size": 21.8}, "ωB97M(2) against ωB97M-V": {"on_each_member's_sign": {"agree": 3, "disagree": 0}, "on_each_pair's_order": {"agree": 3, "disagree": 0}, "mean_difference": 4.43, "mean_absolute_difference_as_percent_of_the_mean_size": 1.7, "mean_absolute_difference_in_changes_between_members_as_percent_of_their_mean_size": 11.0}, "CCSD(T) against ωB97M-V": {"on_each_member's_sign": {"agree": 3, "disagree": 0}, "on_each_pair's_order": {"agree": 3, "disagree": 0}, "mean_difference": -10.0, "mean_absolute_difference_as_percent_of_the_mean_size": 3.7, "mean_absolute_difference_in_changes_between_members_as_percent_of_their_mean_size": 29.0}}}]}